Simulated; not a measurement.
{"formula": "Cs2MnSiS4", "space_group": "Fddd", "property": "refractive index and optical absorption", "method": {"name": "r²SCAN+rVV10 by independent particles, moved to HSE06's gap, without excitons, local fields, phonons or spin–orbit coupling", "program": "dft", "known_error": "We have no test on magnets, and in our tests on 54 other crystals with direct gaps over 1.2 eV, it missed the refractive index measured below the gap by 3% on average."}, "notes": ["In a magnet one shift for all transitions is crude, and those within an ion's own shell, which colour many such crystals, are missing.", "The onsets share the error of HSE06's gap. In our tests on eight chalcogenides of divalent manganese, HSE06 missed the measured gap by 0.3 eV on average, and was about 1 eV too narrow in the one oxide.", "The remaining notes are on the crystal's structure and ground state.", "Without a U, the gap in r²SCAN+rVV10 of a compound with moments on an open d shell can be several times too narrow.", "r²SCAN+rVV10 can choose the wrong magnetic order, or give one to a crystal that really has none."], "caution": "Some of these results are doubtful; see the notes after them.", "structure": {"origin_choice": 2, "cell": {"a": 5.849, "b": 13.452, "c": 24.434}, "sites": [["Cs", "16g", 0.125, 0.125, 0.3009], ["Mn", "8a", 0.125, 0.125, 0.125], ["Si", "8b", 0.125, 0.125, 0.625], ["S", "32h", 0.0922, 0.2841, 0.8254]], "relaxed_in": "r²SCAN+rVV10", "starting_structure": "a calculated one from the Alexandria database"}, "values": {"refractive_index_at_long_wavelengths": 1.93, "electronic_permittivity": 3.71, "refractive_index_at_589_nm": 1.98, "refractive_index_at_589_nm_by_polarisation": {"along a": 2.05, "along b": 1.94, "along c": 1.93}, "birefringence_at_long_wavelengths": 0.111, "birefringence_at_589_nm": 0.126, "abbe_number": 26, "onset_of_direct_absorption_at_1_per_μm_eV": 3.92, "onset_above_band_gap_eV": 0.2, "onset_of_direct_absorption_at_10_per_μm_eV": 4.91, "direct_absorption_at_589_nm_per_μm": 0, "efficiency_of_an_ideal_solar_cell_0.5_μm_thick_by_direct_absorption_percent": 0.1}, "ground_state": {"method": "r²SCAN+rVV10", "program": "dft", "energy_above_hull_meV_per_atom": 13, "magnetic_order": "antiferromagnetic"}, "notes_on_the_results": {"notes": ["Every transition is moved up by 1.19 eV, which makes the least direct gap 3.80 eV, as in HSE06. The band gap in HSE06 is 3.73 eV, and without phonons nothing is absorbed between the two.", "The transition across r²SCAN+rVV10's least direct gap is forbidden or nearly so: its Kane energy 2|p|²/m is under 0.01 eV. The first transition at that point whose mean Kane energy is 1 eV or more lies 2.28 eV higher.", "Some polarisation reaches 1 per μm at 3.90 eV, and at 4.32 eV all of them do, a spread of 0.42 eV. By axis, it is first reached at 4.28 eV along a, 3.92 eV along b and 3.90 eV along c. In between, the strongest absorption falls back to 0.46 per μm, at 4.24 eV.", "Up to 11 eV, the mean ε₂, smoothed by 0.1 eV, has 5 peaks, of which the lowest in energy and the most prominent are 1.5 at 5.0 eV, 3.6 at 6.4 eV, 5.3 at 7.2 eV and 5.9 at 8.9 eV.", "The order of its spins splits polarisations that the given structure makes alike, so the spread of the onsets is unsure, and the birefringence may owe something to that order."]}, "run_times": {"this_property": ["HSE06 single point with band energies (32 atoms, 6 k-points, bands at 8 k-points, spin-polarised): 43 s on 32 vCPUs (AMD EPYC).", "r²SCAN+rVV10 single point with independent-particle optics (32 atoms, 60 k-points, 310 bands, k·p interpolation between the k-points, spin-polarised): 10 min on 16 vCPUs (Intel Xeon).", "r²SCAN+rVV10 single point with independent-particle optics (32 atoms, 60 k-points, 1 k-point for the optics, 90 empty bands, spin-polarised): 87 s on 16 vCPUs (AMD EPYC).", "Together these used 3.4 vCPU-hours."]}}